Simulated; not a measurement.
{"material": "amorphous Zr₀.₈Ca₀.₂O₁.₈ on 4H-SiC", "family": "amorphous insulators on GaN and silicon carbide", "design": {"channel": "4H-SiC", "host": "Zr", "guest": "Ca", "share": 0.2, "nitrogen": 0}, "what": "one periodic stack of amorphous Zr₀.₈Ca₀.₂O₁.₈ and 4H-SiC(0001), with two interfaces", "formula": "Ca7Zr28C120H24O75Si120", "method": "Quenched from the melt with the learned potential PET-MAD, and partly relaxed in r²SCAN with the channel's inner planes held. The barriers use this stack's line-up, HSE06 edges for the channel, and dielectric-dependent PBE0 edges for the vibrating glass. The channel is two mirrored halves, whose backs are capped with hydrogen and face each other across a gap.", "check_against_measurements": {"summary": "Barriers for holes were compared with 18 photoemission values from three groups, mostly of simple oxides on GaN. A change of insulator within one group's values was 0.63 eV off, against 1.03 eV for predicting no change, but among the metal oxides alone it was hardly better than predicting no change. Barriers for electrons failed the same check (1.6 eV off, no better than no change), and oxynitrides, the interface's own dipole and the other properties are unchecked.", "properties": {"barrier for holes": {"bar": "missed, with an error in a change of 0.63 eV, where 0.5 was allowed and predicting no change gives 1.03", "least_change_taken_as_resolved": "0.65 eV"}}, "failed": {"barrier for electrons": "an error in a change of 1.63 eV, against a bar of 0.50 and 1.60 for predicting no change"}}, "known_limit": "Against 12 measured cases on GaN and SiC, ten of this method's conduction edges were within about 0.8 eV, as often high as low. MgO's was about 3 eV too low, and that of an oxide of Al and Ti 1.5 eV too high. So a change in the barrier for electrons between insulators was no better than predicting none.", "caveats": ["By our own rule, a cell is partly crystallised if its cations' strongest Bragg peak is over half a perfect crystal's. Glassy ones have 0.15 to 0.4 of it, and some lie between.", "The hybrid's gaps of these glasses can miss those of real films by about 2 eV either way. Silica's is 9.9 eV against a measured 8.9 (Afanas'ev and Stesmans, 2000), and MgO's barriers on GaN are 2.3 eV for holes and 0.1 for electrons, against a measured 1.2 and 2.8 (Supardan and colleagues, 2019)."], "quench_ps": 13.8, "partly_crystallised": false, "strongest_bragg_peak_of_the_cations": 0.321, "barriers_ev": {"electrons": 1.001, "holes": 1.68}, "r2scan_gap_at_one_k_point_ev": 1.739, "largest_force_left_ev_angstrom": 0.197, "structure_from_learned_potential": {"lattice_angstrom": [[9.228, 5.328, 0.0], [-9.228, 5.328, 0.0], [0.0, 0.0, 45.638]], "sites_fractional": [["Si", 0.0021, 0.5019, 0.6004], ["Si", 0.1638, 0.8346, 0.6001], ["Si", 0.0018, 0.0021, 0.6014], ["Si", 0.1668, 0.3323, 0.6006], ["Si", 0.3314, 0.6684, 0.5988], ["Si", 0.3348, 0.1679, 0.5999], ["Si", 0.4984, 0.5085, 0.6018], ["Si", 0.6715, 0.8371, 0.6001], ["Si", 0.5004, 0.9987, 0.6009], ["Si", 0.6641, 0.3346, 0.602], ["Si", 0.8317, 0.6675, 0.6011], ["Si", 0.8335, 0.1692, 0.6006], ["C", 0.1652, 0.6688, 0.5861], ["C", 0.3339, 0.9994, 0.5871], ["C", 0.1669, 0.1667, 0.5867], ["C", 0.3301, 0.5006, 0.5866], ["C", 0.5017, 0.8338, 0.5865], ["C", 0.5007, 0.3387, 0.5877], ["C", 0.6679, 0.6693, 0.5866], ["C", 0.8366, 0.0042, 0.587], ["C", 0.6657, 0.1683, 0.5874], ["C", 0.8331, 0.5002, 0.5881], ["C", 0.9982, 0.8346, 0.5869], ["C", 0.0006, 0.3346, 0.587], ["Si", 0.1661, 0.6669, 0.545], ["Si", 0.3335, 0.9998, 0.5455], ["Si", 0.1664, 0.1665, 0.5454], ["Si", 0.3328, 0.4997, 0.5453], ["Si", 0.5005, 0.8335, 0.5452], ["Si", 0.5004, 0.3347, 0.5459], ["Si", 0.6669, 0.667, 0.5455], ["Si", 0.8341, 0.0007, 0.5455], ["Si", 0.6663, 0.1671, 0.5457], ["Si", 0.8329, 0.4998, 0.5459], ["Si", 0.9994, 0.8337, 0.5455], ["Si", 0.0001, 0.3335, 0.5454], ["C", 0.1667, 0.5, 0.5316], ["C", 0.3333, 0.8333, 0.5316], ["C", 0.1667, 1.0, 0.5316], ["C", 0.3333, 0.3333, 0.5316], ["C", 0.5, 0.6667, 0.5316], ["C", 0.5, 0.1667, 0.5316], ["C", 0.6667, 0.5, 0.5316], ["C", 0.8333, 0.8333, 0.5316], ["C", 0.6667, 1.0, 0.5316], ["C", 0.8333, 0.3333, 0.5316], ["C", 0.0, 0.6667, 0.5316], ["C", 0.0, 0.1667, 0.5316], ["Si", 0.1667, 0.5, 0.4901], ["Si", 0.3333, 0.8333, 0.4901], ["Si", 0.1667, 1.0, 0.4901], ["Si", 0.3333, 0.3333, 0.4901], ["Si", 0.5, 0.6667, 0.4901], ["Si", 0.5, 0.1667, 0.4901], ["Si", 0.6667, 0.5, 0.4901], ["Si", 0.8333, 0.8333, 0.4901], ["Si", 0.6667, 1.0, 0.4901], ["Si", 0.8333, 0.3333, 0.4901], ["Si", 0.0, 0.6667, 0.4901], ["Si", 0.0, 0.1667, 0.4901], ["C", 0.1667, 0.6667, 0.4763], ["C", 0.3333, 0.0, 0.4763], ["C", 0.1667, 0.1667, 0.4763], ["C", 0.3333, 0.5, 0.4763], ["C", 0.5, 0.8333, 0.4763], ["C", 0.5, 0.3333, 0.4763], ["C", 0.6667, 0.6667, 0.4763], ["C", 0.8333, 0.0, 0.4763], ["C", 0.6667, 0.1667, 0.4763], ["C", 0.8333, 0.5, 0.4763], ["C", 0.0, 0.8333, 0.4763], ["C", 0.0, 0.3333, 0.4763], ["Si", 0.1667, 0.6667, 0.4349], ["Si", 0.3333, 0.0, 0.4349], ["Si", 0.1667, 0.1667, 0.4349], ["Si", 0.3333, 0.5, 0.4349], ["Si", 0.5, 0.8333, 0.4349], ["Si", 0.5, 0.3333, 0.4349], ["Si", 0.6667, 0.6667, 0.4349], ["Si", 0.8333, 0.0, 0.4349], ["Si", 0.6667, 0.1667, 0.4349], ["Si", 0.8333, 0.5, 0.4349], ["Si", 0.0, 0.8333, 0.4349], ["Si", 0.0, 0.3333, 0.4349], ["C", 1.0, 0.5, 0.4213], ["C", 0.1667, 0.8333, 0.4213], ["C", 0.0, 0.0, 0.4213], ["C", 0.1667, 0.3333, 0.4213], ["C", 0.3333, 0.6667, 0.4213], ["C", 0.3333, 0.1667, 0.4213], ["C", 0.5, 0.5, 0.4213], ["C", 0.6667, 0.8333, 0.4213], ["C", 0.5, 1.0, 0.4213], ["C", 0.6667, 0.3333, 0.4213], ["C", 0.8333, 0.6667, 0.4213], ["C", 0.8333, 0.1667, 0.4213], ["Si", 1.0, 0.5, 0.3798], ["Si", 0.1667, 0.8333, 0.3798], ["Si", 0.0, 0.0, 0.3798], ["Si", 0.1667, 0.3333, 0.3798], ["Si", 0.3333, 0.6667, 0.3798], ["Si", 0.3333, 0.1667, 0.3798], ["Si", 0.5, 0.5, 0.3798], ["Si", 0.6667, 0.8333, 0.3798], ["Si", 0.5, 1.0, 0.3798], ["Si", 0.6667, 0.3333, 0.3798], ["Si", 0.8333, 0.6667, 0.3798], ["Si", 0.8333, 0.1667, 0.3798], ["C", 0.1667, 0.6667, 0.366], ["C", 0.3333, 0.0, 0.366], ["C", 0.1667, 0.1667, 0.366], ["C", 0.3333, 0.5, 0.366], ["C", 0.5, 0.8333, 0.366], ["C", 0.5, 0.3333, 0.366], ["C", 0.6667, 0.6667, 0.366], ["C", 0.8333, 0.0, 0.366], ["C", 0.6667, 0.1667, 0.366], ["C", 0.8333, 0.5, 0.366], ["C", 0.0, 0.8333, 0.366], ["C", 0.0, 0.3333, 0.366], ["H", 0.1667, 0.6667, 0.3425], ["H", 0.3333, 0.0, 0.3425], ["H", 0.1667, 0.1667, 0.3425], ["H", 0.3333, 0.5, 0.3425], ["H", 0.5, 0.8333, 0.3425], ["H", 0.5, 0.3333, 0.3425], ["H", 0.6667, 0.6667, 0.3425], ["H", 0.8333, 0.0, 0.3425], ["H", 0.6667, 0.1667, 0.3425], ["H", 0.8333, 0.5, 0.3425], ["H", 0.0, 0.8333, 0.3425], ["H", 0.0, 0.3333, 0.3425], ["Si", 0.9999, 0.5024, 0.006], ["Si", 0.1697, 0.8408, 0.9983], ["Si", 0.0005, 0.0023, 0.9993], ["Si", 0.1671, 0.3354, 1.0], ["Si", 0.3333, 0.6667, 0.9997], ["Si", 0.3336, 0.1706, 0.0006], ["Si", 0.4983, 0.5009, 0.9994], ["Si", 0.6647, 0.8364, 0.9983], ["Si", 0.5, 0.0038, 1.0], ["Si", 0.6676, 0.3355, 0.9998], ["Si", 0.8332, 0.6655, 0.9977], ["Si", 0.8327, 0.1697, 0.999], ["C", 0.1679, 0.6712, 0.0131], ["C", 0.3343, 0.0031, 0.0141], ["C", 0.1659, 0.1687, 0.0141], ["C", 0.3329, 0.5008, 0.0139], ["C", 0.4989, 0.8354, 0.0134], ["C", 0.5019, 0.3368, 0.0138], ["C", 0.6672, 0.6692, 0.0123], ["C", 0.8323, 0.0025, 0.0128], ["C", 0.6678, 0.1691, 0.0135], ["C", 0.8327, 0.5018, 0.0145], ["C", 0.9996, 0.8338, 0.0125], ["C", 0.9993, 0.334, 0.0141], ["Si", 0.1673, 0.6682, 0.0554], ["Si", 0.3334, 0.0005, 0.0551], ["Si", 0.1666, 0.1669, 0.0551], ["Si", 0.3338, 0.5, 0.0551], ["Si", 0.5002, 0.8337, 0.0548], ["Si", 0.5003, 0.334, 0.055], ["Si", 0.667, 0.6676, 0.0543], ["Si", 0.8327, 0.0, 0.0546], ["Si", 0.6666, 0.1667, 0.055], ["Si", 0.8328, 0.5005, 0.0558], ["Si", 0.9998, 0.8336, 0.0543], ["Si", 0.9996, 0.3326, 0.0558], ["C", 0.1667, 0.5, 0.0688], ["C", 0.3333, 0.8333, 0.0688], ["C", 0.1667, 1.0, 0.0688], ["C", 0.3333, 0.3333, 0.0688], ["C", 0.5, 0.6667, 0.0688], ["C", 0.5, 0.1667, 0.0688], ["C", 0.6667, 0.5, 0.0688], ["C", 0.8333, 0.8333, 0.0688], ["C", 0.6667, 1.0, 0.0688], ["C", 0.8333, 0.3333, 0.0688], ["C", 0.0, 0.6667, 0.0688], ["C", 0.0, 0.1667, 0.0688], ["Si", 0.1667, 0.5, 0.1103], ["Si", 0.3333, 0.8333, 0.1103], ["Si", 0.1667, 1.0, 0.1103], ["Si", 0.3333, 0.3333, 0.1103], ["Si", 0.5, 0.6667, 0.1103], ["Si", 0.5, 0.1667, 0.1103], ["Si", 0.6667, 0.5, 0.1103], ["Si", 0.8333, 0.8333, 0.1103], ["Si", 0.6667, 1.0, 0.1103], ["Si", 0.8333, 0.3333, 0.1103], ["Si", 0.0, 0.6667, 0.1103], ["Si", 0.0, 0.1667, 0.1103], ["C", 0.1667, 0.6667, 0.1242], ["C", 0.3333, 0.0, 0.1242], ["C", 0.1667, 0.1667, 0.1242], ["C", 0.3333, 0.5, 0.1242], ["C", 0.5, 0.8333, 0.1242], ["C", 0.5, 0.3333, 0.1242], ["C", 0.6667, 0.6667, 0.1242], ["C", 0.8333, 0.0, 0.1242], ["C", 0.6667, 0.1667, 0.1242], ["C", 0.8333, 0.5, 0.1242], ["C", 0.0, 0.8333, 0.1242], ["C", 0.0, 0.3333, 0.1242], ["Si", 0.1667, 0.6667, 0.1655], ["Si", 0.3333, 0.0, 0.1655], ["Si", 0.1667, 0.1667, 0.1655], ["Si", 0.3333, 0.5, 0.1655], ["Si", 0.5, 0.8333, 0.1655], ["Si", 0.5, 0.3333, 0.1655], ["Si", 0.6667, 0.6667, 0.1655], ["Si", 0.8333, 0.0, 0.1655], ["Si", 0.6667, 0.1667, 0.1655], ["Si", 0.8333, 0.5, 0.1655], ["Si", 0.0, 0.8333, 0.1655], ["Si", 0.0, 0.3333, 0.1655], ["C", 1.0, 0.5, 0.1792], ["C", 0.1667, 0.8333, 0.1792], ["C", 0.0, 0.0, 0.1792], ["C", 0.1667, 0.3333, 0.1792], ["C", 0.3333, 0.6667, 0.1792], ["C", 0.3333, 0.1667, 0.1792], ["C", 0.5, 0.5, 0.1792], ["C", 0.6667, 0.8333, 0.1792], ["C", 0.5, 1.0, 0.1792], ["C", 0.6667, 0.3333, 0.1792], ["C", 0.8333, 0.6667, 0.1792], ["C", 0.8333, 0.1667, 0.1792], ["Si", 1.0, 0.5, 0.2207], ["Si", 0.1667, 0.8333, 0.2207], ["Si", 0.0, 0.0, 0.2207], ["Si", 0.1667, 0.3333, 0.2207], ["Si", 0.3333, 0.6667, 0.2207], ["Si", 0.3333, 0.1667, 0.2207], ["Si", 0.5, 0.5, 0.2207], ["Si", 0.6667, 0.8333, 0.2207], ["Si", 0.5, 1.0, 0.2207], ["Si", 0.6667, 0.3333, 0.2207], ["Si", 0.8333, 0.6667, 0.2207], ["Si", 0.8333, 0.1667, 0.2207], ["C", 0.1667, 0.6667, 0.2345], ["C", 0.3333, 0.0, 0.2345], ["C", 0.1667, 0.1667, 0.2345], ["C", 0.3333, 0.5, 0.2345], ["C", 0.5, 0.8333, 0.2345], ["C", 0.5, 0.3333, 0.2345], ["C", 0.6667, 0.6667, 0.2345], ["C", 0.8333, 0.0, 0.2345], ["C", 0.6667, 0.1667, 0.2345], ["C", 0.8333, 0.5, 0.2345], ["C", 0.0, 0.8333, 0.2345], ["C", 0.0, 0.3333, 0.2345], ["H", 0.1667, 0.6667, 0.2579], ["H", 0.3333, 0.0, 0.2579], ["H", 0.1667, 0.1667, 0.2579], ["H", 0.3333, 0.5, 0.2579], ["H", 0.5, 0.8333, 0.2579], ["H", 0.5, 0.3333, 0.2579], ["H", 0.6667, 0.6667, 0.2579], ["H", 0.8333, 0.0, 0.2579], ["H", 0.6667, 0.1667, 0.2579], ["H", 0.8333, 0.5, 0.2579], ["H", 0.0, 0.8333, 0.2579], ["H", 0.0, 0.3333, 0.2579], ["Zr", 0.605, 0.4322, 0.9322], ["O", 0.2729, 0.9259, 0.8995], ["O", 0.6576, 0.3285, 0.6385], ["O", 0.3461, 0.7938, 0.6911], ["Zr", 0.0344, 0.1763, 0.9344], ["O", 0.4955, 0.5354, 0.6364], ["O", 0.5245, 0.1419, 0.7027], ["O", 0.4041, 0.3229, 0.6895], ["Zr", 0.9183, 0.9204, 0.8455], ["Zr", 0.5053, 0.7815, 0.6625], ["Zr", 0.2834, 0.7437, 0.8883], ["O", 0.1396, 0.042, 0.8537], ["O", 0.1189, 0.5103, 0.7465], ["Ca", 0.8704, 0.8142, 0.929], ["Zr", 0.5669, 0.0077, 0.7279], ["O", 0.9369, 0.7524, 0.8264], ["O", 0.0269, 0.6994, 0.6896], ["O", 0.6171, 0.9336, 0.8082], ["Zr", 0.6355, 0.1645, 0.6662], ["O", 0.4232, 0.1766, 0.8564], ["O", 0.7785, 0.9876, 0.7395], ["O", 0.6531, 0.8413, 0.9623], ["O", 0.5137, 0.2085, 0.918], ["O", 0.208, 0.3477, 0.8554], ["Zr", 0.2112, 0.9813, 0.7304], ["O", 0.6375, 0.6385, 0.918], ["O", 0.9019, 0.9477, 0.8], ["O", 0.0027, 0.3102, 0.9062], ["O", 0.492, 0.8564, 0.9166], ["O", 0.5067, 0.0173, 0.9638], ["O", 0.8301, 0.6443, 0.9626], ["O", 0.6793, 0.1947, 0.8391], ["Zr", 0.2797, 0.9641, 0.8452], ["O", 0.5289, 0.3322, 0.7708], ["O", 0.7069, 0.8417, 0.857], ["O", 0.6311, 0.972, 0.6859], ["O", 0.8362, 0.1778, 0.6368], ["O", 0.4923, 0.4989, 0.9633], ["O", 0.9549, 0.2674, 0.7817], ["Zr", 0.4593, 0.3668, 0.7359], ["Zr", 0.9736, 0.8209, 0.6666], ["Zr", 0.6708, 0.7432, 0.7276], ["Zr", 0.3081, 0.6235, 0.7256], ["O", 0.896, 0.7656, 0.8802], ["O", 0.3413, 0.4681, 0.7405], ["O", 0.3321, 0.1644, 0.6352], ["Zr", 0.6263, 0.2817, 0.8748], ["O", 0.2455, 0.1707, 0.7406], ["O", 0.0609, 0.2122, 0.6896], ["O", 0.3275, 0.6815, 0.635], ["Zr", 0.6756, 0.0296, 0.9312], ["O", 0.5003, 0.6624, 0.6956], ["O", 0.8961, 0.1138, 0.8477], ["Zr", 0.8966, 0.7477, 0.7832], ["O", 0.1891, 0.8581, 0.9631], ["O", 0.9033, 0.5515, 0.7837], ["O", 0.7687, 0.4534, 0.9051], ["Zr", 0.6531, 0.0004, 0.8531], ["O", 0.3304, 0.6564, 0.9646], ["Ca", 0.0983, 0.2799, 0.7396], ["Zr", 0.172, 0.6863, 0.6656], ["O", 0.8187, 0.8158, 0.6925], ["O", 0.1855, 0.1548, 0.9128], ["O", 0.0384, 0.8542, 0.752], ["O", 0.344, 0.5952, 0.8992], ["O", 0.7099, 0.7069, 0.7683], ["O", 0.6824, 0.3503, 0.9645], ["Zr", 0.2319, 0.2009, 0.668], ["O", 0.6802, 0.8488, 0.6361], ["O", 0.5083, 0.9933, 0.637], ["O", 0.8414, 0.0092, 0.9177], ["O", 0.1471, 0.8229, 0.6362], ["O", 0.4336, 0.8935, 0.8567], ["Zr", 0.29, 0.2419, 0.8761], ["O", 0.02, 0.5054, 0.6368], ["O", 0.3337, 0.9791, 0.8042], ["O", 0.2605, 0.6732, 0.7936], ["Ca", 0.9396, 0.4542, 0.9338], ["O", 0.0045, 0.9987, 0.6379], ["Zr", 0.7993, 0.0522, 0.7815], ["O", 0.4888, 0.3951, 0.8903], ["Ca", 0.6218, 0.5061, 0.6701], ["O", 0.3564, 0.9235, 0.7456], ["O", 0.4976, 0.791, 0.7455], ["O", 0.1603, 0.7484, 0.8516], ["Ca", 0.6308, 0.6124, 0.8691], ["O", 0.6343, 0.1007, 0.7666], ["Zr", 0.0141, 0.3162, 0.8619], ["Zr", 0.4728, 0.6653, 0.9338], ["O", 0.1594, 0.3186, 0.6369], ["O", 0.9997, 0.0078, 0.9638], ["Zr", 0.3467, 0.0321, 0.9374], ["O", 0.1556, 0.9993, 0.6879], ["O", 0.1487, 0.3308, 0.9647], ["O", 0.1653, 0.5138, 0.6884], ["O", 0.3358, 0.1743, 0.9652], ["Ca", 0.6859, 0.3286, 0.7995], ["Zr", 0.0102, 0.3446, 0.6661], ["Zr", 0.0557, 0.5014, 0.7891], ["O", 0.9978, 0.4585, 0.836], ["Ca", 0.8478, 0.0218, 0.6729], ["O", 0.826, 0.2686, 0.6879], ["Zr", 0.9433, 0.6195, 0.8634], ["Zr", 0.42, 0.8716, 0.7872], ["O", 0.0675, 0.6047, 0.8976], ["O", 0.8365, 0.1789, 0.9627], ["O", 0.8313, 0.669, 0.6372], ["O", 0.6886, 0.1299, 0.8923], ["O", 0.6416, 0.5437, 0.7197], ["O", 0.7291, 0.4704, 0.849]]}, "structure_after_r2scan": {"lattice_angstrom": [[9.228, 5.328, 0.0], [-9.228, 5.328, 0.0], [0.0, 0.0, 45.638]], "sites_fractional": [["Si", 0.0035, 0.5014, 0.6011], ["Si", 0.1646, 0.8334, 0.5999], ["Si", 0.0012, 0.0007, 0.601], ["Si", 0.1671, 0.3309, 0.6005], ["Si", 0.3335, 0.6683, 0.5986], ["Si", 0.3344, 0.1659, 0.5998], ["Si", 0.5003, 0.5098, 0.6016], ["Si", 0.6733, 0.8366, 0.5991], ["Si", 0.501, 0.9973, 0.6004], ["Si", 0.6649, 0.3317, 0.6021], ["Si", 0.8317, 0.6643, 0.6004], ["Si", 0.8338, 0.168, 0.6006], ["C", 0.1664, 0.6678, 0.5864], ["C", 0.3341, 0.9984, 0.5869], ["C", 0.1672, 0.1659, 0.5865], ["C", 0.3309, 0.4997, 0.5867], ["C", 0.5025, 0.8329, 0.5861], ["C", 0.5014, 0.3382, 0.5882], ["C", 0.6691, 0.6681, 0.5861], ["C", 0.8375, 0.0043, 0.5866], ["C", 0.6663, 0.1668, 0.5871], ["C", 0.8339, 0.4977, 0.588], ["C", 0.9984, 0.833, 0.5868], ["C", 0.0014, 0.3343, 0.5873], ["Si", 0.1662, 0.6666, 0.5451], ["Si", 0.3334, 0.9994, 0.5454], ["Si", 0.1663, 0.1663, 0.5454], ["Si", 0.3328, 0.4995, 0.5454], ["Si", 0.5005, 0.8333, 0.5451], ["Si", 0.5006, 0.3348, 0.5461], ["Si", 0.6671, 0.6666, 0.5452], ["Si", 0.8344, 0.001, 0.5453], ["Si", 0.6665, 0.1668, 0.5456], ["Si", 0.8332, 0.4991, 0.5459], ["Si", 0.9994, 0.8334, 0.5454], ["Si", 0.0002, 0.3335, 0.5456], ["C", 0.1667, 0.5, 0.5316], ["C", 0.3333, 0.8333, 0.5316], ["C", 0.1667, 1.0, 0.5316], ["C", 0.3333, 0.3333, 0.5316], ["C", 0.5, 0.6667, 0.5316], ["C", 0.5, 0.1667, 0.5316], ["C", 0.6667, 0.5, 0.5316], ["C", 0.8333, 0.8333, 0.5316], ["C", 0.6667, 1.0, 0.5316], ["C", 0.8333, 0.3333, 0.5316], ["C", 0.0, 0.6667, 0.5316], ["C", 0.0, 0.1667, 0.5316], ["Si", 0.1667, 0.5, 0.4901], ["Si", 0.3333, 0.8333, 0.4901], ["Si", 0.1667, 1.0, 0.4901], ["Si", 0.3333, 0.3333, 0.4901], ["Si", 0.5, 0.6667, 0.4901], ["Si", 0.5, 0.1667, 0.4901], ["Si", 0.6667, 0.5, 0.4901], ["Si", 0.8333, 0.8333, 0.4901], ["Si", 0.6667, 1.0, 0.4901], ["Si", 0.8333, 0.3333, 0.4901], ["Si", 0.0, 0.6667, 0.4901], ["Si", 0.0, 0.1667, 0.4901], ["C", 0.1667, 0.6667, 0.4763], ["C", 0.3333, 0.0, 0.4763], ["C", 0.1667, 0.1667, 0.4763], ["C", 0.3333, 0.5, 0.4763], ["C", 0.5, 0.8333, 0.4763], ["C", 0.5, 0.3333, 0.4763], ["C", 0.6667, 0.6667, 0.4763], ["C", 0.8333, 0.0, 0.4763], ["C", 0.6667, 0.1667, 0.4763], ["C", 0.8333, 0.5, 0.4763], ["C", 0.0, 0.8333, 0.4763], ["C", 0.0, 0.3333, 0.4763], ["Si", 0.1667, 0.6667, 0.4349], ["Si", 0.3333, 0.0, 0.4349], ["Si", 0.1667, 0.1667, 0.4349], ["Si", 0.3333, 0.5, 0.4349], ["Si", 0.5, 0.8333, 0.4349], ["Si", 0.5, 0.3333, 0.4349], ["Si", 0.6667, 0.6667, 0.4349], ["Si", 0.8333, 0.0, 0.4349], ["Si", 0.6667, 0.1667, 0.4349], ["Si", 0.8333, 0.5, 0.4349], ["Si", 0.0, 0.8333, 0.4349], ["Si", 0.0, 0.3333, 0.4349], ["C", 1.0, 0.5, 0.4213], ["C", 0.1667, 0.8333, 0.4213], ["C", 0.0, 0.0, 0.4213], ["C", 0.1667, 0.3333, 0.4213], ["C", 0.3333, 0.6667, 0.4213], ["C", 0.3333, 0.1667, 0.4213], ["C", 0.5, 0.5, 0.4213], ["C", 0.6667, 0.8333, 0.4213], ["C", 0.5, 1.0, 0.4213], ["C", 0.6667, 0.3333, 0.4213], ["C", 0.8333, 0.6667, 0.4213], ["C", 0.8333, 0.1667, 0.4213], ["Si", 1.0, 0.5, 0.3798], ["Si", 0.1667, 0.8333, 0.3798], ["Si", 0.0, 0.0, 0.3798], ["Si", 0.1667, 0.3333, 0.3798], ["Si", 0.3333, 0.6667, 0.3798], ["Si", 0.3333, 0.1667, 0.3798], ["Si", 0.5, 0.5, 0.3798], ["Si", 0.6667, 0.8333, 0.3798], ["Si", 0.5, 1.0, 0.3798], ["Si", 0.6667, 0.3333, 0.3798], ["Si", 0.8333, 0.6667, 0.3798], ["Si", 0.8333, 0.1667, 0.3798], ["C", 0.1667, 0.6667, 0.366], ["C", 0.3333, 0.0, 0.366], ["C", 0.1667, 0.1667, 0.366], ["C", 0.3333, 0.5, 0.366], ["C", 0.5, 0.8333, 0.366], ["C", 0.5, 0.3333, 0.366], ["C", 0.6667, 0.6667, 0.366], ["C", 0.8333, 0.0, 0.366], ["C", 0.6667, 0.1667, 0.366], ["C", 0.8333, 0.5, 0.366], ["C", 0.0, 0.8333, 0.366], ["C", 0.0, 0.3333, 0.366], ["H", 0.1667, 0.6667, 0.3425], ["H", 0.3333, 0.0, 0.3425], ["H", 0.1667, 0.1667, 0.3425], ["H", 0.3333, 0.5, 0.3425], ["H", 0.5, 0.8333, 0.3425], ["H", 0.5, 0.3333, 0.3425], ["H", 0.6667, 0.6667, 0.3425], ["H", 0.8333, 0.0, 0.3425], ["H", 0.6667, 0.1667, 0.3425], ["H", 0.8333, 0.5, 0.3425], ["H", 0.0, 0.8333, 0.3425], ["H", 0.0, 0.3333, 0.3425], ["Si", 0.9993, 0.5005, 0.0088], ["Si", 0.1667, 0.8376, 0.9991], ["Si", 0.9986, 0.9977, 0.9997], ["Si", 0.1658, 0.3316, 0.9994], ["Si", 0.3322, 0.6631, 0.9997], ["Si", 0.3337, 0.1688, 0.0004], ["Si", 0.4974, 0.4967, 0.9998], ["Si", 0.6627, 0.831, 0.9985], ["Si", 0.4973, 0.9989, 0.9994], ["Si", 0.6661, 0.3315, 0.9998], ["Si", 0.8334, 0.6637, 0.9984], ["Si", 0.8297, 0.1644, 0.9988], ["C", 0.1671, 0.6687, 0.0133], ["C", 0.3333, 0.0007, 0.0139], ["C", 0.165, 0.1658, 0.0138], ["C", 0.3313, 0.4972, 0.0138], ["C", 0.4975, 0.8322, 0.0133], ["C", 0.5014, 0.3338, 0.014], ["C", 0.666, 0.6656, 0.0125], ["C", 0.8309, 0.9989, 0.0128], ["C", 0.6655, 0.165, 0.0132], ["C", 0.8315, 0.4982, 0.0146], ["C", 0.9983, 0.8313, 0.0133], ["C", 0.9977, 0.3313, 0.0134], ["Si", 0.1675, 0.6681, 0.0558], ["Si", 0.3333, 0.0004, 0.0549], ["Si", 0.1668, 0.1665, 0.0549], ["Si", 0.3336, 0.4992, 0.0549], ["Si", 0.5, 0.8332, 0.0546], ["Si", 0.5001, 0.3332, 0.055], ["Si", 0.6668, 0.6671, 0.0543], ["Si", 0.832, 0.9992, 0.0545], ["Si", 0.6658, 0.1656, 0.0547], ["Si", 0.8322, 0.4998, 0.0561], ["Si", 0.9996, 0.8334, 0.0546], ["Si", 0.9992, 0.3319, 0.0559], ["C", 0.1667, 0.5, 0.0688], ["C", 0.3333, 0.8333, 0.0688], ["C", 0.1667, 1.0, 0.0688], ["C", 0.3333, 0.3333, 0.0688], ["C", 0.5, 0.6667, 0.0688], ["C", 0.5, 0.1667, 0.0688], ["C", 0.6667, 0.5, 0.0688], ["C", 0.8333, 0.8333, 0.0688], ["C", 0.6667, 1.0, 0.0688], ["C", 0.8333, 0.3333, 0.0688], ["C", 0.0, 0.6667, 0.0688], ["C", 0.0, 0.1667, 0.0688], ["Si", 0.1667, 0.5, 0.1103], ["Si", 0.3333, 0.8333, 0.1103], ["Si", 0.1667, 1.0, 0.1103], ["Si", 0.3333, 0.3333, 0.1103], ["Si", 0.5, 0.6667, 0.1103], ["Si", 0.5, 0.1667, 0.1103], ["Si", 0.6667, 0.5, 0.1103], ["Si", 0.8333, 0.8333, 0.1103], ["Si", 0.6667, 1.0, 0.1103], ["Si", 0.8333, 0.3333, 0.1103], ["Si", 0.0, 0.6667, 0.1103], ["Si", 0.0, 0.1667, 0.1103], ["C", 0.1667, 0.6667, 0.1242], ["C", 0.3333, 0.0, 0.1242], ["C", 0.1667, 0.1667, 0.1242], ["C", 0.3333, 0.5, 0.1242], ["C", 0.5, 0.8333, 0.1242], ["C", 0.5, 0.3333, 0.1242], ["C", 0.6667, 0.6667, 0.1242], ["C", 0.8333, 0.0, 0.1242], ["C", 0.6667, 0.1667, 0.1242], ["C", 0.8333, 0.5, 0.1242], ["C", 0.0, 0.8333, 0.1242], ["C", 0.0, 0.3333, 0.1242], ["Si", 0.1667, 0.6667, 0.1655], ["Si", 0.3333, 0.0, 0.1655], ["Si", 0.1667, 0.1667, 0.1655], ["Si", 0.3333, 0.5, 0.1655], ["Si", 0.5, 0.8333, 0.1655], ["Si", 0.5, 0.3333, 0.1655], ["Si", 0.6667, 0.6667, 0.1655], ["Si", 0.8333, 0.0, 0.1655], ["Si", 0.6667, 0.1667, 0.1655], ["Si", 0.8333, 0.5, 0.1655], ["Si", 0.0, 0.8333, 0.1655], ["Si", 0.0, 0.3333, 0.1655], ["C", 1.0, 0.5, 0.1792], ["C", 0.1667, 0.8333, 0.1792], ["C", 0.0, 0.0, 0.1792], ["C", 0.1667, 0.3333, 0.1792], ["C", 0.3333, 0.6667, 0.1792], ["C", 0.3333, 0.1667, 0.1792], ["C", 0.5, 0.5, 0.1792], ["C", 0.6667, 0.8333, 0.1792], ["C", 0.5, 1.0, 0.1792], ["C", 0.6667, 0.3333, 0.1792], ["C", 0.8333, 0.6667, 0.1792], ["C", 0.8333, 0.1667, 0.1792], ["Si", 1.0, 0.5, 0.2207], ["Si", 0.1667, 0.8333, 0.2207], ["Si", 0.0, 0.0, 0.2207], ["Si", 0.1667, 0.3333, 0.2207], ["Si", 0.3333, 0.6667, 0.2207], ["Si", 0.3333, 0.1667, 0.2207], ["Si", 0.5, 0.5, 0.2207], ["Si", 0.6667, 0.8333, 0.2207], ["Si", 0.5, 1.0, 0.2207], ["Si", 0.6667, 0.3333, 0.2207], ["Si", 0.8333, 0.6667, 0.2207], ["Si", 0.8333, 0.1667, 0.2207], ["C", 0.1667, 0.6667, 0.2345], ["C", 0.3333, 0.0, 0.2345], ["C", 0.1667, 0.1667, 0.2345], ["C", 0.3333, 0.5, 0.2345], ["C", 0.5, 0.8333, 0.2345], ["C", 0.5, 0.3333, 0.2345], ["C", 0.6667, 0.6667, 0.2345], ["C", 0.8333, 0.0, 0.2345], ["C", 0.6667, 0.1667, 0.2345], ["C", 0.8333, 0.5, 0.2345], ["C", 0.0, 0.8333, 0.2345], ["C", 0.0, 0.3333, 0.2345], ["H", 0.1667, 0.6667, 0.2579], ["H", 0.3333, 0.0, 0.2579], ["H", 0.1667, 0.1667, 0.2579], ["H", 0.3333, 0.5, 0.2579], ["H", 0.5, 0.8333, 0.2579], ["H", 0.5, 0.3333, 0.2579], ["H", 0.6667, 0.6667, 0.2579], ["H", 0.8333, 0.0, 0.2579], ["H", 0.6667, 0.1667, 0.2579], ["H", 0.8333, 0.5, 0.2579], ["H", 0.0, 0.8333, 0.2579], ["H", 0.0, 0.3333, 0.2579], ["Zr", 0.5863, 0.4062, 0.9319], ["O", 0.2647, 0.902, 0.9011], ["O", 0.6597, 0.3209, 0.6386], ["O", 0.3656, 0.7816, 0.6907], ["Zr", 0.0317, 0.161, 0.9345], ["O", 0.5007, 0.5451, 0.6363], ["O", 0.5192, 0.1245, 0.7013], ["O", 0.4054, 0.3095, 0.6869], ["Zr", 0.9089, 0.8949, 0.8461], ["Zr", 0.5177, 0.7543, 0.6612], ["Zr", 0.2745, 0.7222, 0.8893], ["O", 0.1327, 0.0123, 0.8533], ["O", 0.1305, 0.4667, 0.748], ["Ca", 0.8594, 0.7955, 0.9291], ["Zr", 0.5215, 0.958, 0.7218], ["O", 0.9296, 0.7262, 0.8275], ["O", 0.0724, 0.7458, 0.6921], ["O", 0.6091, 0.9122, 0.8083], ["Zr", 0.6434, 0.1529, 0.6648], ["O", 0.4151, 0.1489, 0.8558], ["O", 0.805, 0.9488, 0.7397], ["O", 0.6495, 0.8289, 0.9625], ["O", 0.5014, 0.1869, 0.9173], ["O", 0.197, 0.3148, 0.8548], ["Zr", 0.1788, 0.9301, 0.7266], ["O", 0.6258, 0.6137, 0.9176], ["O", 0.8863, 0.9155, 0.8011], ["O", 0.9961, 0.2889, 0.9059], ["O", 0.493, 0.8347, 0.9155], ["O", 0.4987, 0.0049, 0.963], ["O", 0.8354, 0.6423, 0.9637], ["O", 0.675, 0.1731, 0.8395], ["Zr", 0.2746, 0.9361, 0.8436], ["O", 0.5472, 0.3003, 0.7688], ["O", 0.6959, 0.8152, 0.8568], ["O", 0.6354, 0.9557, 0.685], ["O", 0.8354, 0.1787, 0.6368], ["O", 0.4884, 0.4885, 0.9638], ["O", 0.9446, 0.2314, 0.782], ["Zr", 0.4695, 0.3195, 0.7334], ["Zr", 0.9715, 0.8207, 0.664], ["Zr", 0.6667, 0.7012, 0.7282], ["Zr", 0.3117, 0.5791, 0.7242], ["O", 0.8859, 0.742, 0.8809], ["O", 0.3581, 0.4319, 0.7389], ["O", 0.3285, 0.1575, 0.635], ["Zr", 0.6166, 0.2564, 0.8751], ["O", 0.2571, 0.131, 0.7393], ["O", 0.0768, 0.2302, 0.6925], ["O", 0.3345, 0.6814, 0.635], ["Zr", 0.6686, 0.0095, 0.9315], ["O", 0.5025, 0.6302, 0.6946], ["O", 0.8875, 0.086, 0.8493], ["Zr", 0.8881, 0.7204, 0.7841], ["O", 0.1813, 0.8511, 0.9638], ["O", 0.9135, 0.5347, 0.7831], ["O", 0.754, 0.4297, 0.9055], ["Zr", 0.6451, 0.9763, 0.853], ["O", 0.3258, 0.6511, 0.9646], ["Ca", 0.1192, 0.2441, 0.7447], ["Zr", 0.1864, 0.6907, 0.6656], ["O", 0.8054, 0.7837, 0.6906], ["O", 0.1802, 0.1276, 0.9138], ["O", 0.0137, 0.8311, 0.7514], ["O", 0.3272, 0.569, 0.9013], ["O", 0.6966, 0.6601, 0.7696], ["O", 0.6812, 0.3438, 0.9644], ["Zr", 0.2272, 0.1972, 0.667], ["O", 0.6856, 0.8452, 0.6346], ["O", 0.5093, 0.9908, 0.6362], ["O", 0.8383, 0.994, 0.9181], ["O", 0.1475, 0.8197, 0.6361], ["O", 0.4259, 0.8707, 0.8578], ["Zr", 0.2792, 0.2102, 0.8756], ["O", 0.024, 0.5079, 0.6377], ["O", 0.3272, 0.9471, 0.8028], ["O", 0.2598, 0.6465, 0.7941], ["Ca", 0.9229, 0.4251, 0.9333], ["O", 0.0059, 0.9965, 0.6374], ["Zr", 0.7894, 0.02, 0.7794], ["O", 0.4763, 0.3699, 0.8893], ["Ca", 0.622, 0.4931, 0.6688], ["O", 0.3239, 0.8738, 0.743], ["O", 0.4901, 0.7507, 0.744], ["O", 0.1534, 0.7224, 0.8523], ["Ca", 0.6208, 0.5872, 0.8687], ["O", 0.6116, 0.0333, 0.7607], ["Zr", 0.0058, 0.2904, 0.8616], ["Zr", 0.4641, 0.6452, 0.9344], ["O", 0.159, 0.3165, 0.6369], ["O", 0.9963, 0.9968, 0.9642], ["Zr", 0.3307, 0.0188, 0.9376], ["O", 0.1186, 0.0029, 0.6887], ["O", 0.1442, 0.3221, 0.9642], ["O", 0.1603, 0.5149, 0.6881], ["O", 0.3423, 0.1769, 0.965], ["Ca", 0.6985, 0.3263, 0.8025], ["Zr", 0.0075, 0.3374, 0.6662], ["Zr", 0.0589, 0.4759, 0.7891], ["O", 0.9897, 0.4304, 0.835], ["Ca", 0.864, 0.0211, 0.6922], ["O", 0.8267, 0.2525, 0.6891], ["Zr", 0.9353, 0.5978, 0.864], ["Zr", 0.4185, 0.8458, 0.7846], ["O", 0.0557, 0.5814, 0.8984], ["O", 0.8333, 0.1694, 0.9623], ["O", 0.8306, 0.6597, 0.6365], ["O", 0.6791, 0.1083, 0.8928], ["O", 0.6494, 0.51, 0.7183], ["O", 0.7221, 0.4469, 0.849]]}, "definitions": "The barrier for holes is the channel's valence edge less the insulator's, and that for electrons is the insulator's conduction edge less the channel's. By our own rule, the glass's valence edge passes over one filled level for every 20 anions, which in oxides usually puts it 0.2 to 0.7 eV under the highest, and with nitrogen can put it further. Its conduction edge passes over up to as many empty levels that are spread over fewer than ten atoms.", "run_times": ["r²SCAN and HSE06 on the channel's crystal (8 atoms): 8 s on 16 vCPUs (Intel Xeon).", "melt, quench and vibrations of the glass with PET-MAD, 6 runs (98 atoms): 1,842 to 2,009 s each on 4 vCPUs (AMD EPYC).", "r²SCAN relaxation of the glass in the DFT code, 6 runs (98 atoms): 168 to 707 s each on 16 vCPUs (AMD EPYC, Intel Xeon).", "levels of the glass in the DFT code, once with HSE06 and twice with dielectric-dependent PBE0, 6 runs (98 atoms): 200 to 255 s each on 16 vCPUs (AMD EPYC).", "melt and quench of the insulator on the channel with PET-MAD, 10 runs (278 atoms): 494 to 1,716 s each on 16 vCPUs (AMD EPYC, Intel Xeon).", "r²SCAN relaxation of the stack in the DFT code, 10 runs (374 atoms): 199 to 509 s each on 16 vCPUs (Intel Xeon)."]}